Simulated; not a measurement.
{"formula": "Sr5Ta4O15", "space_group": "P-3c1", "property": "lattice thermal conductivity", "of": {"temperature_K": 300}, "method": {"name": "the phonons' Boltzmann equation with three-phonon, four-phonon and isotope scattering, and wave-like tunnelling between branches, on forces from r²SCAN", "program": "The DFT code, phono3py 4.13 and FourPhonon 1.3, with our own scripts for the force constants", "known_error": "Our test against measurement left out runs that failed such a check."}, "notes": ["The crystal is taken as perfectly ordered, and any mixing of its elements on one kind of site, as in a solid solution, would usually lower the conductivity, and greatly if their masses differ widely.", "An element's sites are numbered in the order in which the structure lists them.", "Wavevectors q are in the reciprocal axes of the conventional cell.", "The values leave out spin–orbit coupling.", "The remaining notes are on the crystal's structure and ground state.", "In a wide-gap oxide of Ti, V, Nb, Ta, Mo or W, the gap in r²SCAN is typically 0 to 15% below the measured edge of absorption, by our tests."], "caution": "Some of these results are doubtful; see the notes after them.", "structure": {"cell": {"a": 5.661, "c": 23.057}, "sites": [["Sr", "2a", 0, 0, 0.25], ["Sr", "4d", "1/3", "2/3", 0.0281], ["Sr", "4d", "1/3", "2/3", 0.3601], ["Ta", "4c", 0, 0, 0.0921], ["Ta", "4d", "1/3", "2/3", 0.1978], ["O", "6f", 0.4594, 0, 0.25], ["O", "12g", 0.1012, 0.3317, 0.4439], ["O", "12g", 0.1209, 0.3304, 0.6546]], "relaxed_in": "r²SCAN", "starting_structure": "a calculated one from the Materials Project"}, "values": {"conductivity_W_per_m_K": null}, "ground_state": {"method": "r²SCAN", "program": "dft", "energy_above_hull_meV_per_atom": 0, "magnetic_order": "none"}, "notes_on_the_results": {"notes": ["The conductivity isn't settled, since the mesh of phonons is too coarse for it.", "The solution itself came to 2.92 W/(m K), as a mean over directions. That and the figures below may be far off, and count as no values. The force constants were fitted to the forces in 30 randomly displaced supercells, with Born charges found by perturbation theory with r²SCAN.", "By direction, the solution came to 2.97 W/(m K) in the plane of a and b, and 2.83 along c. These values by direction aren't settled, since the mesh of phonons is too coarse for them.", "The heat capacity is 2.47 MJ/(m³ K). In displacements as large as classical thermal motion's, the cubic forces are 14% of the harmonic ones. The strongest bonds set that figure, which says little of a loosely held atom. Over all the modes, most of which carry little heat, the phonons' widths are on average 2.7% of their frequencies. Four-phonon collisions make 10% of the scattering of those that carry the heat.", "Half of the heat is carried by phonons below 62 cm⁻¹, and nine tenths below 179, in a spectrum that reaches 873 and whose widest gap runs from 467 to 523. Half is carried by free paths of over 17 nm, in modes that hold 0.97% of the heat capacity. Half is carried by phonons that are faster than 2.4 km/s, and half by those that live longer than 5.4 ps. These medians follow whichever modes still carry the heat, so more scattering can raise them.", "By frequency, in steps of 50 cm⁻¹ from zero, the shares of the heat are 44, 31, 12, 4, 1, 2 and 2%, with 5% above 350. By branch, counted from the lowest at each wavevector, the first 6 carry 13, 10, 16, 7, 3 and 8%, and the other 138 together 43%.", "These are the 8 modes with the largest shares of the heat on this mesh of 75 wavevectors, each with its number of equivalent wavevectors, its frequency, speed and lifetime, and their joint share: branch 3 at q = (0, 0, 1/3), ×2, 25 cm⁻¹, 5.0 km/s, 87 ps, 9.6%; branch 9 at q = (1/5, 0, 0), ×6, 77 cm⁻¹, 4.1 km/s, 5.4 ps, 5.1%; branch 1 at q = (1/5, 0, 0), ×6, 41 cm⁻¹, 2.7 km/s, 12 ps, 4.7%; branch 6 at q = (0, 0, 1/3), ×2, 47 cm⁻¹, 4.2 km/s, 30 ps, 4.4%; branch 4 at q = (0, 1/5, 1/3), ×6, 47 cm⁻¹, 2.9 km/s, 7.7 ps, 3.1%; branch 1 at q = (1/5, 0, 1/3), ×6, 41 cm⁻¹, 2.4 km/s, 10 ps, 2.8%; branch 3 at q = (0, 1/5, 1/3), ×6, 47 cm⁻¹, 2.5 km/s, 9.3 ps, 2.8%; branch 2 at q = (1/5, 0, 0), ×6, 41 cm⁻¹, 2.7 km/s, 6.5 ps, 2.7%. The modes nearest Γ also stand for the longer waves that the mesh misses, so their shares, and those of the lowest frequencies, depend on the mesh.", "It would be 8% higher without four-phonon scattering, 2% higher with one isotope of each element, and the same by relaxation times. Tunnelling between modes gives 24% of it, or 0.70 W/(m K), which is left out of the shares of the heat above. In grains of 100 nm, whose walls scatter every phonon, it is 2.45 W/(m K), or 84% as much. Of the heat in those grains, tunnelling aside, half is carried below 77 cm⁻¹ and nine tenths below 264, and the lowest three branches carry 31%. Tunnelling isn't calculated again for the mean values without four-phonon scattering, with one isotope of each element and in grains, but is held at 0.70 W/(m K).", "By the fitted force constants, the lowest optical mode at Γ is 38 cm⁻¹, moving the atoms mostly perpendicular to c, with 55% of its kinetic energy on Ta (39% on Ta2 and 16% on Ta1), 24% on Sr (13% on Sr3 and 11% on Sr1) and 21% on O (13% on O3); and the lowest mode of the waves that double the cell, at A, is 22 cm⁻¹, moving the atoms mostly perpendicular to c, with 52% of its kinetic energy on Ta (27% on Ta2 and 25% on Ta1), 31% on Sr (13% on Sr3 and 11% on Sr2) and 18% on O. Under 40 cm⁻¹ the fit can be off by tens of cm⁻¹, and can hide a weak instability.", "A separate calculation of its harmonic spectrum, by frozen waves, found no imaginary mode at its own wavevectors.", "The remaining notes are on the crystal's structure and ground state.", "Learned potentials relaxed some other structures of this formula and put them higher, and DFT didn't calculate them, so one may still be lower."]}, "run_times": {"this_property": ["Drawing of randomly displaced supercells: 4 s on 4 vCPUs (Intel Xeon).", "r²SCAN single point, 34 runs: from 24 s (144 atoms, 3 k-points) to 1.7 min (240 atoms, 4 k-points) on 16 vCPUs, summing to 35 min.", "r²SCAN DFPT permittivity and Born charges with their ground state (48 atoms, 16 k-points, further k-points of its own for the field's response): 63 s on 16 vCPUs (AMD EPYC).", "phono3py and FourPhonon, phonon Boltzmann transport with three-phonon scattering and randomly sampled four-phonon processes, after a fit of force constants to given forces (48 atoms, 75 three-phonon q-points): 10 min on 16 vCPUs (AMD EPYC).", "Together these used 12 vCPU-hours."]}}